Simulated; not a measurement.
{"formula": "RaYCuFeO5", "space_group": "P4mm", "property": "magnetic ground state among collinear orders", "method": {"name": "r²SCAN+U (U = 2.5 eV on Fe)", "program": "dft", "known_error": "On oxides and halides with a U in our tests, it told rightly whether a magnet has a net moment or is an antiferromagnet in 158 of 184, missed measured ordered moments by 0.3 μB on average, and gave an order to 10 of 11 that really have none."}, "notes": ["The moments are spins alone, and a site's is that within a sphere whose radius is about 0.4 of its atom's shortest bond.", "A label such as O1 counts that element's sites, in the structure's order.", "The values with spin–orbit coupling rest on a further run, with no atom moved and the spins started along c. All the others leave it out.", "One compound that might be among its lowest competing phases, Ra₁₄Y₇Cu₂₀O₄₂ (structure by analogy, space group P1, with 83 atoms in its primitive cell), went uncalculated, so the energy above the hull may be too low.", "Nearly all the compounds of Ra from which the hull is built are copies of like elements' compounds, so a missing competing phase is likelier than usual."], "caution": "Some of these results are doubtful; see the notes after them.", "values": {"magnetic_order": "antiferromagnetic", "kind_of_order_is_decided_in_this_method": true, "net_moment_μB_per_formula_unit": 0.0, "site_moments_μB": {"Cu": [0.5, -0.5], "Fe": [3.71, -3.71], "O1": [0.22, -0.22]}, "with_spin_orbit": {"sizes_of_spin_moments_μB": {"Cu": 0.49, "Fe": 3.71, "O": {"from": 0.0, "to": 0.22}}}, "without_it_on_the_same_k_points": {"sizes_of_spin_moments_μB": {"Cu": 0.49, "Fe": 3.71, "O": {"from": 0.0, "to": 0.22}}}, "list_of_orders": [{"order": "the ground state's order (spins opposed in all of the Fe–Fe pairs at 3.88 Å and all at 8.02 Å)", "energy_meV_per_magnetic_atom": -221}, {"order": "spins opposed in all of the Fe–Fe pairs at 3.88 Å and none at 8.02 Å", "energy_meV_per_magnetic_atom": -215}, {"order": "spins opposed in half of the Fe–Fe pairs at 3.88 Å and none at 8.02 Å (no moment on Cu)", "energy_meV_per_magnetic_atom": -94}, {"order": "spins opposed in half of the Fe–Fe pairs at 3.88 Å and all at 8.02 Å (no moment on Cu)", "energy_meV_per_magnetic_atom": -92}, {"order": "parallel spins (no moment on Cu)", "energy_meV_per_magnetic_atom": 0}]}, "structure": {"cell": {"a": 3.876, "c": 7.975}, "sites": [["Ra", "1a", 0, 0, 0], ["Y", "1a", 0, 0, 0.4703], ["Cu", "1b", 0.5, 0.5, 0.2687], ["Fe", "1b", 0.5, 0.5, 0.7068], ["O", "1b", 0.5, 0.5, 0.9385], ["O", "2c", 0.5, 0, 0.287], ["O", "2c", 0.5, 0, 0.6406]], "relaxed_in": "r²SCAN+U (U = 2.5 eV on Fe)", "starting_structure": "a guess, made by putting other elements into another crystal's structure, with its cell estimated from like compounds, by learned potentials and a fit to DFT's volumes"}, "ground_state": {"method": "r²SCAN+U", "program": "dft", "energy_above_hull_meV_per_atom": 0}, "notes_on_the_results": {"notes": ["By their coarse meshes of k-points, the list's energies can be several meV off.", "Spins are opposed in all of the Fe–Fe pairs at 3.88 Å and in none at 5.48 Å. The spins form alternating (111) layers, 2.6 Å apart. The pairs that O bridges at over 140° are Cu–O–Cu at 3.88 Å (171°), all opposed; and Fe–O–Fe at 3.88 Å (150°), all opposed.", "This is the lowest state found from 13 collinear starts. The list's distances and energies, per Fe, are from rougher runs with fewer k-points, on the structure relaxed from parallel spins. With the two compared states relaxed and with the full k-points, this state lies 230 meV per Fe below parallel spins. The list leaves out further states, from −211 up. In the list, the states at −94, −92 and 0 are metals.", "The crystal has moments on Cu, which has no U, and in our tests on such compounds the gap in r²SCAN+U was typically a third of HSE06's."]}}